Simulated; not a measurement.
{"material": "Co(0001) on LiAlO₂(100) (γ-LiAlO₂ structure)", "family": "metal films on oxides and halides", "design": {"metal": "Co(0001)", "substrate": "LiAlO2(100)"}, "interface": "Co(0001) on LiAlO₂(100) (γ-LiAlO₂ structure)", "metal_structure": "hcp", "model": "A clean film on a clean face, at 0 K. It is strained to a common cell with at least six of its atoms to a layer, and never to a smaller one or a multiple of that, even where the two lattices match, so it usually meets the face at many different sites. The work of adhesion is the work to part them, or twice the metal's surface energy if that is less. The contact angle follows from it by the Young–Dupré equation.", "method": "r²SCAN+rVV10 with PAW, in the DFT code. The learned potential PET-MAD searched for the face's reconstruction and the film's placing, and DFT relaxed the lowest that it found, with the ceramic's lower half held and the film's outer layers rigid. There is no dipole correction. The search had left different reconstructions on the slab's top and its underside, and the film was laid on each. The first is the top's, and the second is the underside's, copied to the top. The work is counted from the more stable interface, which is the second, to the lower of the two bare slabs and of the two free films. The structures, the distances and the work before the sides relax are that interface's. The ceramic's surface energy is that of a slab with the lower of those two reconstructions on both sides, by r²SCAN+rVV10, with its own PAW datasets and a smooth cutoff centred on 540 eV. Each material's crystal, the ceramic's surface energy and the metal's were calculated once beforehand, and aren't among this design's timed runs. The crystals are from the DFT code, and a surface energy whose method isn't given above is from the DFT code.", "check_against_measurements": {"summary": "The work of adhesion was compared with published wetting, mostly read at second hand (Harding 1970, Ogino 1973, Li 1992, Gladkikh 2015, and others). Nearly all is of liquid drops, whose works were divided by 0.78, the median ratio of the liquids' measured tensions to the calculated surface energies. On 46 pairs, changes were 0.73 J/m² off, against 0.84 for predicting none, but changes of substrate alone were no better than predicting none, and Fe, Co and Ni on silica came out about 1 J/m² too low. So the least change is supported only for a change of metal. A single contact angle, fitted to all pairs, does better, at 0.60. Pairs that reacted in the laboratory were left out, though some are allowed here, such as Ti on MgO. The angle was not scored, and the height and the barrier are unchecked. Three pairs that were found later, on Y₂O₃ and BaTiO₃, were missed by 0.4 to 0.6 J/m², and leave those figures nearly as they are. Only 16 of the listed crystals were compared, so the rest are unchecked, as are films of Sb, Bi and compounds.", "properties": {"work of adhesion": {"bar": "missed, with an error in a change of 0.73 J/m² where at most 0.45 was allowed, and 73% of signs right where 80% were needed", "least_change_taken_as_resolved": "0.8 J/m²"}}, "failed": {"a work of adhesion's change between two substrates": "an error in a change of 0.68 J/m², against a bar of 0.45 and 0.60 for predicting no change"}}, "warnings": ["The pair was screened for reactions by a potential with no spin, which can miss this metal's."], "caution": "Some of these results are doubtful; see the notes after them.", "work_of_adhesion_J_per_m2": 0.91, "work_to_part_J_per_m2": 0.91, "work_to_part_before_sides_relax_J_per_m2": 2.04, "work_to_part_by_PET_MAD_J_per_m2": null, "given_back_as_sides_relax_J_per_m2": {"film": 0.12, "ceramic": 1.02}, "contact_angle_degrees": 130, "metal_surface_energy_J_per_m2": 2.55, "ceramic_surface_energy_mean_of_both_faces_J_per_m2": 1.15, "first_layer_above_highest_ceramic_atom_angstrom": 1.99, "first_layer_to_nearest_ceramic_atom": {"Co–O": {"least_angstrom": 2.05, "mean_angstrom": 2.72, "film_atoms": 12, "film_atoms_near_the_least": 3, "near_means_within_angstrom": 0.35}, "Co–Al": {"least_angstrom": 2.38, "mean_angstrom": 3.03, "film_atoms": 12, "film_atoms_near_the_least": 3, "near_means_within_angstrom": 0.35}, "Co–Li": {"least_angstrom": 2.71, "mean_angstrom": 3.18, "film_atoms": 12, "film_atoms_near_the_least": 5, "near_means_within_angstrom": 0.35}}, "in_the_top_angstrom_of_a_cell_of_the_bare_face": "4 O, 2 Li and 2 Al, for the reconstruction under the film", "area_angstrom2": 64.1, "film_principal_strains": [0.0433, -0.0266], "angle_as_laid_between_film_shortest_in_plane_bond_and_face_shortest_repeat_degrees": 0.0, "k_mesh": [5, 2, 1], "electron_barrier_with_HSE06_edges_eV": 2.89, "ceramic_HSE06_gap_on_its_mesh_eV": 6.6, "barrier_range_over_the_middle_atoms_eV": 0.54, "barrier_definition": "The bulk's HSE06 conduction edge, lined up on the electrostatic potential at the slab's middle atoms, less the slab's r²SCAN+rVV10 Fermi level. The range is the span of those atoms' line-ups. That span is between single sites of a thin, relaxed slab, and isn't the mean's error. In 173 test designs the innermost atoms alone moved the mean by at most about 0.25 eV.", "crystals": ["LiAlO₂ is indexed in P41212, with a = 5.143 Å, c = 6.233 Å, as DFT relaxed it. It started from the Crystallography Open Database's entry 4002659, which PET-MAD relaxed first."], "structure_relaxed_by_PET_MAD": {"cell_angstrom": [[5.143, 0.0, 0.0], [0.0, 12.466, 0.0], [0.0, 0.0, 27.361]], "elements": ["O", "O", "Al", "Al", "Li", "Li", "O", "O", "O", "O", "Li", "Li", "Al", "Al", "O", "O", "O", "O", "Al", "Al", "Li", "Li", "O", "O", "O", "O", "Li", "Li", "Al", "Al", "O", "O", "O", "O", "Al", "Al", "Li", "Li", "O", "O", "O", "O", "Li", "Li", "Al", "Al", "O", "O", "O", "O", "Al", "Al", "Li", "Li", "O", "O", "O", "O", "Li", "Li", "Al", "Al", "O", "O", "Co", "Co", "Co", "Co", "Co", "Co", "Co", "Co", "Co", "Co", "Co", "Co", "Co", "Co", "Co", "Co", "Co", "Co", "Co", "Co", "Co", "Co", "Co", "Co", "Co", "Co", "Co", "Co", "Co", "Co", "Co", "Co", "Co", "Co", "Co", "Co", "Co", "Co", "Co", "Co", "Co", "Co", "Co", "Co", "Co", "Co", "Co", "Co"], "positions_angstrom": [[3.556, 4.711, 5.5], [3.556, 10.944, 5.5], [1.791, 1.472, 5.856], [1.791, 7.705, 5.856], [1.772, 4.626, 5.553], [1.772, 10.859, 5.553], [3.462, 1.396, 5.662], [3.462, 7.628, 5.662], [0.86, 0.061, 5.994], [0.86, 6.294, 5.994], [4.214, 3.12, 5.992], [4.214, 9.353, 5.992], [4.23, 12.344, 6.153], [4.23, 6.111, 6.153], [1.057, 2.955, 6.252], [1.057, 9.188, 6.252], [4.117, 6.112, 7.959], [4.117, 12.345, 7.959], [0.855, 3.137, 8.02], [0.855, 9.37, 8.02], [0.889, 12.423, 8.099], [0.889, 6.19, 8.099], [4.273, 3.225, 8.186], [4.273, 9.458, 8.186], [1.718, 4.545, 8.563], [1.718, 10.778, 8.563], [3.53, 1.558, 8.671], [3.53, 7.791, 8.671], [3.472, 4.675, 8.729], [3.472, 10.908, 8.729], [1.504, 1.688, 8.777], [1.504, 7.921, 8.777], [3.629, 4.794, 10.483], [3.648, 11.036, 10.483], [1.694, 1.557, 10.548], [1.678, 7.787, 10.553], [1.628, 4.67, 10.632], [1.655, 10.901, 10.621], [3.444, 1.427, 10.693], [3.428, 7.658, 10.707], [0.883, 0.124, 11.152], [0.843, 6.368, 11.165], [4.186, 3.12, 11.214], [4.199, 9.356, 11.218], [4.269, -0.005, 11.278], [4.234, 6.216, 11.291], [1.093, 2.962, 11.421], [1.125, 9.215, 11.42], [3.951, 6.073, 13.026], [4.069, 12.348, 13.023], [0.822, 3.069, 13.18], [0.877, 9.337, 13.182], [0.965, 0.023, 13.294], [0.81, 6.261, 13.362], [4.199, 3.25, 13.189], [4.259, 9.497, 13.18], [1.58, 4.541, 13.823], [1.777, 10.749, 13.815], [3.417, 1.553, 13.711], [3.344, 7.776, 13.669], [3.396, 4.664, 13.926], [3.56, 10.934, 13.925], [1.552, 1.72, 14.058], [1.414, 7.93, 14.073], [3.506, 4.277, 16.21], [6.14, 4.377, 15.846], [4.68, 6.349, 16.08], [3.489, 8.45, 16.13], [7.444, 6.371, 16.094], [6.095, 8.363, 15.921], [4.68, 10.533, 16.109], [3.484, 12.576, 16.104], [7.179, 10.599, 15.878], [5.906, 12.614, 16.09], [4.718, 14.681, 16.078], [7.218, 14.627, 15.901], [4.833, 3.651, 17.943], [7.253, 3.615, 17.907], [6.041, 5.708, 17.913], [4.783, 7.828, 17.914], [3.459, 5.748, 17.98], [7.298, 7.813, 17.938], [6.059, 9.846, 17.9], [4.75, 11.957, 17.96], [3.405, 9.912, 17.942], [7.28, 11.941, 17.918], [6.03, 14.034, 17.93], [3.425, 14.088, 17.907], [3.456, 4.308, 19.858], [6.028, 4.308, 19.858], [4.742, 6.386, 19.858], [3.456, 8.463, 19.858], [7.313, 6.386, 19.858], [6.028, 8.463, 19.858], [4.742, 10.541, 19.858], [3.456, 12.618, 19.858], [7.313, 10.541, 19.858], [6.028, 12.618, 19.858], [4.742, 14.696, 19.858], [7.313, 14.696, 19.858], [4.742, 3.615, 21.861], [7.313, 3.615, 21.861], [6.028, 5.693, 21.861], [4.742, 7.771, 21.861], [3.456, 5.693, 21.861], [7.313, 7.771, 21.861], [6.028, 9.848, 21.861], [4.742, 11.926, 21.861], [3.456, 9.848, 21.861], [7.313, 11.926, 21.861], [6.028, 14.004, 21.861], [3.456, 14.004, 21.861]]}, "structure_relaxed_by_DFT": {"cell_angstrom": [[5.143, 0.0, 0.0], [0.0, 12.466, 0.0], [0.0, 0.0, 27.361]], "elements": ["O", "O", "Al", "Al", "Li", "Li", "O", "O", "O", "O", "Li", "Li", "Al", "Al", "O", "O", "O", "O", "Al", "Al", "Li", "Li", "O", "O", "O", "O", "Li", "Li", "Al", "Al", "O", "O", "O", "O", "Al", "Al", "Li", "Li", "O", "O", "O", "O", "Li", "Li", "Al", "Al", "O", "O", "O", "O", "Al", "Al", "Li", "Li", "O", "O", "O", "O", "Li", "Li", "Al", "Al", "O", "O", "Co", "Co", "Co", "Co", "Co", "Co", "Co", "Co", "Co", "Co", "Co", "Co", "Co", "Co", "Co", "Co", "Co", "Co", "Co", "Co", "Co", "Co", "Co", "Co", "Co", "Co", "Co", "Co", "Co", "Co", "Co", "Co", "Co", "Co", "Co", "Co", "Co", "Co", "Co", "Co", "Co", "Co", "Co", "Co", "Co", "Co", "Co", "Co"], "positions_angstrom": [[3.556, 4.711, 5.5], [3.556, 10.944, 5.5], [1.791, 1.472, 5.856], [1.791, 7.705, 5.856], [1.772, 4.626, 5.553], [1.772, 10.859, 5.553], [3.462, 1.396, 5.662], [3.462, 7.628, 5.662], [0.86, 0.061, 5.994], [0.86, 6.294, 5.994], [4.214, 3.12, 5.992], [4.214, 9.353, 5.992], [4.23, 12.344, 6.153], [4.23, 6.111, 6.153], [1.057, 2.955, 6.252], [1.057, 9.188, 6.252], [4.117, 6.112, 7.959], [4.117, 12.345, 7.959], [0.855, 3.137, 8.02], [0.855, 9.37, 8.02], [0.889, 12.423, 8.099], [0.889, 6.19, 8.099], [4.273, 3.225, 8.186], [4.273, 9.458, 8.186], [1.718, 4.545, 8.563], [1.718, 10.778, 8.563], [3.53, 1.558, 8.671], [3.53, 7.791, 8.671], [3.472, 4.675, 8.729], [3.472, 10.908, 8.729], [1.504, 1.688, 8.777], [1.504, 7.921, 8.777], [3.619, 4.783, 10.488], [3.628, 11.022, 10.488], [1.675, 1.537, 10.538], [1.662, 7.769, 10.542], [1.626, 4.649, 10.654], [1.639, 10.886, 10.629], [3.424, 1.415, 10.697], [3.41, 7.646, 10.727], [0.858, 0.108, 11.139], [0.836, 6.348, 11.152], [4.188, 3.105, 11.2], [4.196, 9.343, 11.202], [4.247, -0.017, 11.276], [4.228, 6.202, 11.298], [1.067, 2.932, 11.405], [1.066, 9.194, 11.37], [3.988, 6.072, 13.044], [4.044, 12.353, 13.028], [0.814, 3.058, 13.162], [0.872, 9.332, 13.131], [0.921, 0.012, 13.217], [0.855, 6.259, 13.276], [4.191, 3.221, 13.182], [4.252, 9.491, 13.204], [1.607, 4.54, 13.691], [1.729, 10.783, 13.66], [3.342, 1.557, 13.607], [3.34, 7.787, 13.58], [3.381, 4.643, 13.882], [3.473, 10.924, 13.866], [1.465, 1.688, 14.093], [1.457, 7.938, 14.02], [3.539, 4.411, 16.25], [6.114, 4.462, 15.946], [4.728, 6.464, 16.142], [3.525, 8.627, 16.178], [7.381, 6.508, 16.134], [6.094, 8.49, 15.924], [4.783, 10.639, 16.135], [3.538, 12.692, 16.15], [7.276, 10.67, 16.022], [6.066, 12.784, 16.053], [4.755, 14.868, 16.112], [7.362, 14.796, 15.949], [4.822, 3.815, 18.078], [7.307, 3.81, 18.016], [6.063, 5.882, 18.001], [4.808, 7.984, 18.023], [3.48, 5.919, 18.083], [7.329, 7.987, 18.009], [6.071, 10.029, 17.997], [4.807, 12.147, 18.04], [3.479, 10.078, 18.046], [7.333, 12.127, 18.003], [6.077, 14.206, 17.974], [3.472, 14.228, 17.999], [3.492, 4.323, 20.054], [6.064, 4.323, 20.054], [4.778, 6.4, 20.054], [3.492, 8.478, 20.054], [7.35, 6.4, 20.054], [6.064, 8.478, 20.054], [4.778, 10.556, 20.054], [3.492, 12.633, 20.054], [7.35, 10.556, 20.054], [6.064, 12.633, 20.054], [4.778, 14.711, 20.054], [7.35, 14.711, 20.054], [4.778, 3.63, 22.057], [7.35, 3.63, 22.057], [6.064, 5.708, 22.057], [4.778, 7.785, 22.057], [3.493, 5.708, 22.057], [7.35, 7.785, 22.057], [6.064, 9.863, 22.057], [4.778, 11.941, 22.057], [3.493, 9.863, 22.057], [7.35, 11.941, 22.057], [6.064, 14.018, 22.057], [3.493, 14.018, 22.057]]}, "notes_on_the_results": {"warnings": ["The ceramic's top, from which the height is taken, is at its highest O, and 0.37 Å above the bare face's. Of the atoms in its outer 1 Å, 3 of 8 O have risen by 0.12 to 0.37 Å, 2 of 4 Al have risen by 0.51 to 0.53 Å and 1 of 4 Li has sunk by 0.12 Å. The rest have kept their heights within 0.1 Å.", "The film lies on a reconstruction that, when bare, is 0.44 J/m² above the other. The work to part assumes that the face has time to rebuild as it's bared, and would be 1.34 J/m² if it hadn't. A film that is laid cold may stay on the lower reconstruction, where it takes 0.53 J/m² to part.", "The face's reconstructions come from short searches, so the film or the bare face may prefer yet another."], "why_null": "work_to_part_by_PET_MAD_J_per_m2 wasn't calculated for the slabs that give the work to part."}, "run_times": ["search of a film's placings with PET-MAD (112 atoms): 135 s on 16 vCPUs (Intel Xeon).", "r²SCAN+rVV10 relaxation of a slab (112 atoms): 721 s on 60 vCPUs (AMD EPYC).", "r²SCAN+rVV10 relaxation of a slab, 4 runs (48 to 64 atoms): 51 to 930 s each on 16 vCPUs (AMD EPYC, Intel Xeon).", "r²SCAN+rVV10 single point of a bare slab, 2 runs (64 atoms): 24 to 26 s each on 16 vCPUs (Intel Xeon).", "r²SCAN+rVV10 single point of a bare film, with spin, in the DFT code, 2 runs (48 atoms): 107 to 139 s each on 16 vCPUs (Intel Xeon).", "r²SCAN+rVV10 single point of a joined cell, with spin, in the DFT code, 2 runs (112 atoms): 137 to 151 s each on 16 vCPUs (Intel Xeon).", "r²SCAN+rVV10 single point of a crystal (16 atoms): 6 s on 16 vCPUs (Intel Xeon).", "HSE06 single point of a crystal (16 atoms): 14 s on 16 vCPUs (Intel Xeon).", "search of a film's placings with PET-MAD (112 atoms): 120 s on 16 vCPUs (Intel Xeon).", "r²SCAN+rVV10 relaxation of a joined cell, with spin, in the DFT code (112 atoms): 1,521 s on 16 vCPUs (Intel Xeon).", "r²SCAN+rVV10 relaxation of a bare slab, 2 runs (64 atoms): 62 to 287 s each on 16 vCPUs (Intel Xeon).", "r²SCAN+rVV10 relaxation of a bare film, with spin, in the DFT code, 2 runs (48 atoms): 381 to 2,063 s each on 16 vCPUs (Intel Xeon)."]}